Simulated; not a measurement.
{"formula": "Ba2Pd3CuGe4", "space_group": "P-4m2", "property": "plasma frequency and Fermi velocity", "method": {"name": "r²SCAN", "program": "The DFT code and BoltzTraP2 26.3.1", "known_error": "In our tests on 28 metals, its plasma frequencies missed the measured ones by 13% in the median and were mostly too high, most of all in the magnets Fe and FeSn, at 1.7 and 2.6 times the measured."}, "notes": ["BoltzTraP2 interpolated the bands from 105 irreducible k-points. The sums over the Fermi surface are at 300 K, without spin–orbit coupling. The plasma frequency is Drude's, unscreened. All electrons are taken to have one mean free path λ, which isn't calculated. Correlations that make electrons heavier are left out."], "structure": {"cell": {"a": 4.493, "c": 10.35}, "sites": [["Ba", "2g", 0, 0.5, 0.2505], ["Pd", "1a", 0, 0, 0], ["Pd", "2g", 0, 0.5, 0.6234], ["Cu", "1b", 0.5, 0.5, 0], ["Ge", "1c", 0.5, 0.5, 0.5], ["Ge", "1d", 0, 0, 0.5], ["Ge", "2g", 0, 0.5, 0.8854]], "relaxed_in": "r²SCAN", "starting_structure": "a calculated one from the Alexandria database"}, "values": {"plasma_frequency_eV": 4.25, "rms_fermi_velocity_1e5_m_per_s": 5.16, "resistivity_times_mean_free_path_1e-16_ohm_m2": 15.3, "lowest_plasma_frequency_eV": 2.66, "highest_plasma_frequency_eV": 4.86, "resistivity_times_mean_free_path_along_best_axis_1e-16_ohm_m2": 11.7, "resistivity_times_mean_free_path_along_worst_axis_1e-16_ohm_m2": 39.5}, "ground_state": {"method": "r²SCAN", "program": "dft", "energy_above_hull_meV_per_atom": 60, "magnetic_order": "none"}, "notes_on_the_results": {"notes": ["The plasma frequency is 4.86 eV in the ab plane and 2.66 along c, with a root mean square of 4.25. On their own k-mesh, these sums have 0.54 states per eV and atom at the Fermi level.", "The resistivity times λ is 11.7 × 10⁻¹⁶ Ω m² in the ab plane and 39.5 along c, with a harmonic mean of 15.3."]}, "run_times": {"this_property": ["r²SCAN single point with band energies (10 atoms, 216 k-points, bands at 50 k-points): 37 s on 4 vCPUs (AMD EPYC).", "r²SCAN single point with band energies, 2 runs (10 atoms, 216 k-points): 14 s (bands at 105 k-points) and 35 s (bands at 320 k-points) on 16 vCPUs (AMD EPYC).", "BoltzTraP2, band interpolation and Boltzmann transport, 2 runs (10 atoms): 3 s (7 bands, 50 irreducible k-points) and 4 s (8 bands, 105 irreducible k-points) on 4 vCPUs (AMD EPYC).", "Together these used 16 vCPU-minutes."]}}